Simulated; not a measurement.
{"formula": "Ba2In2O5", "space_group": "C2/m", "property": "band gap", "method": {"name": "HSE06, without phonons or spin–orbit coupling, but for the values that name the coupling", "program": "dft", "known_error": "In our tests on 31 oxides and halides of Zn, Cd, Ga, In, Ge, Sn or Sb, HSE06's gap was nearly always narrower than the measured one, by 0.55 eV on average."}, "notes": ["Coordinates of k are in the reciprocal axes of the conventional cell."], "caution": "The crystal's structure or ground state is in some doubt; see the notes after the results.", "structure": {"cell": {"a": 11.829, "b": 4.347, "c": 6.357, "beta": 108.98}, "sites": [["Ba", "4i", 0.3905, 0, 0.6743], ["In", "4i", 0.1463, 0, 0.8779], ["O", "2a", 0, 0, 0], ["O", "4i", 0.1527, 0, 0.561], ["O", "4i", 0.3348, 0, 0.0669]], "relaxed_in": "r²SCAN", "starting_structure": "a calculated one from the Alexandria database"}, "values": {"band_gap_eV": 3.17, "gap_type": "indirect", "valence_top_at": "zone-boundary point k = (0.5, 0.5, 0)", "conduction_bottom_at": "Γ", "least_direct_gap_eV": 3.28, "least_direct_gap_at": "Γ", "band_gap_with_spin_orbit_eV": 3.17}, "measured": ["Measured on Ba2In2O5 (Ima2): optical gap 2.94 eV (at an unstated temperature, by diffuse reflectance spectroscopy, on a polycrystal)."], "ground_state": {"method": "r²SCAN", "program": "dft", "energy_above_hull_meV_per_atom": 65, "band_gap_eV": 2.32, "magnetic_order": "none"}, "notes_on_the_results": {"notes": ["Spin–orbit coupling doesn't change the gap in r²SCAN on this structure, and so is taken not to change HSE06's.", "The remaining notes are on the crystal's structure and ground state.", "Another structure of this formula, one from the Materials Project in space group Ima2, lies 63 meV per atom below the crystal."]}, "run_times": {"this_property": ["HSE06 single point with band energies (9 atoms, 72 k-points, bands at 4 k-points): 21 s on 16 vCPUs (AMD EPYC).", "r²SCAN+SOC single point with band energies (9 atoms, 72 k-points, with a search for the band edges over many further k-points): 12 s on 16 vCPUs (AMD EPYC).", "Together these used 8.8 vCPU-minutes.", "Of these, the runs added for a study of the band edges with spin–orbit coupling (methods run: r²SCAN+SOC) used 3.2 vCPU-minutes.", "A calculation may also rest on runs that weren't added for it."]}}